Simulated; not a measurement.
{"formula": "Sr2CoRuO6", "space_group": "C2/m", "property": "band gap", "method": {"name": "HSE06, without phonons or spin–orbit coupling", "program": "dft", "known_error": "In our tests on 44 magnetic insulators of 3d metals, HSE06 missed the measured gap, mostly an edge of absorption, by 0.7 eV on average, and was usually too wide."}, "notes": ["Whether the gap is direct is judged in the zone of the magnetic cell, which is twice as large as the crystal's primitive cell and folds its bands.", "An atomic sphere holds only a third to three quarters of a 4d or 5d ion's spin.", "The remaining notes are on the crystal's structure and ground state.", "r²SCAN+U can choose the wrong magnetic order, or give one to a crystal that really has none.", "With a U, an order of the d orbitals can distort a crystal far more than it really does."], "caution": "Some of these results are doubtful; see the notes after them.", "values": {"band_gap_eV": 2.16, "gap_type": "indirect, but nearly direct", "least_direct_gap_eV": 2.17, "sizes_of_the_largest_moments_within_atomic_spheres_μB": {"Co": 3.02, "Ru": 1.59, "O": 0.21}}, "structure": {"cell": {"a": 7.903, "b": 8.01, "c": 5.456, "beta": 136.12}, "sites": [["Sr", "4h", 0, 0.2493, 0.5], ["Co", "2a", 0, 0, 0], ["Ru", "2b", 0, 0.5, 0], ["O", "4g", 0, 0.2575, 0], ["O", "4i", 0.2135, 0, 0.4904], ["O", "4i", 0.2884, 0, 0.0636]], "relaxed_in": "r²SCAN+U (U = 2.3 eV on Co)", "starting_structure": "a calculated one from the Alexandria database"}, "ground_state": {"method": "r²SCAN+U", "program": "dft", "energy_above_hull_meV_per_atom": 0, "band_gap_eV": 0.68, "magnetic_order": "antiferromagnetic", "kind_of_order_is_decided_in_this_method": false}, "notes_on_the_results": {"notes": ["HSE06 can hold up moments and open a false gap in a compound of a 4d or 5d metal that is really a metal, as many ruthenates and molybdates are.", "The remaining notes are on the crystal's structure and ground state.", "Against the structure on which the magnetic orders were first compared, the lowest one's relaxation strains the crystal by up to 3.3% and shifts atoms by up to 0.18 Å.", "The ground state leaves out spin–orbit coupling, which is strong on Ru, and can change or remove the moments, and with them the order and any gap."]}, "run_times": {"this_property": ["HSE06 single point with band energies (20 atoms, 36 k-points, bands at 8 k-points, spin-polarised): 62 s on 16 vCPUs (AMD EPYC)."]}}